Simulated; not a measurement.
{"formula": "NbO2", "space_group": "I4_1/a", "property": "a dopant's or impurity's charge states, levels and formation energy", "of": {"defect": "N on O's site", "site": ["O", "16f", 0.125, 0.0239, 0.7486]}, "series": ["Guests on O's site in NbO2 (I4_1/a)", "N on O's site in different crystals"], "results": {"r²SCAN": {"method": {"name": "r²SCAN supercell at one k-point, searched from several starting structures in PBEsol, corrected for its size, and set against HSE06's band edges", "program": "VASP 6.6.1 for the supercells and the alignment of the band edges, and our DFT code for the host's permittivities, gap in HSE06 and competing phases, with our own scripts for the search, the relaxations and the size correction", "known_error": "As it's run here, 23 levels of single acceptors were 0.20 eV from measured ones on average, or 48% of their mean depth, and mostly too deep. It gave no value for 1 more, which may be the harder ones. The tests of the method as it's run here weren't blind: the calculation, and our rules for which values count, were refined after results on those cases had been seen, though nothing was fitted to them. With earlier builds and no larger supercell, a blind test missed our pass mark on 15 acceptors, whose depths were 0.20 eV from measured ones on average (75% of the mean depth), and mostly too large. Formation energies were checked only for 8 interstitial 3d metals in Si, and were 0.43 eV (16%) from measured ones on average, and mostly too low.", "formation_energies": "They are VASP's, and aren't shifted to our DFT code's, since no repeat in that code gave one. Only one of the host's elements is set by our DFT code's formation energy of the host. VASP's PAW files here are lighter, and on 247 binary compounds such files' formation energies differed from our DFT code's by 2% on average, but by up to 0.6 eV an ion in oxides."}, "values": {"stable_charges": null, "transition_levels": null, "formation_energy_with_fermi_level_at_valence_band_top_eV": null, "formation_energy_with_fermi_level_in_mid_gap_eV": null}}, "HSE06": {"method": {"name": "HSE06 supercell at one k-point, with the atoms relaxed from where r²SCAN left them after a search in PBEsol, and corrected for its size", "program": "Our DFT code, after the semilocal runs in VASP 6.6.1, with our own scripts for the search, the relaxations and the size correction", "known_error": "As it's run here, 22 levels of single acceptors were 0.12 eV from measured ones on average, or 29% of their mean depth. It gave no value for 2 more, which may be the harder ones. The tests of the method as it's run here weren't blind: the calculation, and our rules for which values count, were refined after results on those cases had been seen, though nothing was fitted to them."}, "values": {"stable_charges": null, "transition_levels": null}}, "DD-RSH-CAM": {"method": {"name": "DD-RSH-CAM supercell at one k-point, with the atoms relaxed from where r²SCAN left them after a search in PBEsol, and corrected for its size", "program": "Our DFT code, after the semilocal runs in VASP 6.6.1, with our own scripts for the search, the relaxations and the size correction", "known_error": "As it's run here, 20 levels of single acceptors were 0.53 eV from measured ones on average, or 122% of their mean depth, and mostly too deep. We count that as a miss. It gave no value for 4 more, which may be the harder ones. The tests of the method as it's run here weren't blind: the calculation, and our rules for which values count, were refined after results on those cases had been seen, though nothing was fitted to them."}, "values": {"stable_charges": null, "transition_levels": null}}}, "explaining_quantities": {"about": "These are for the first supercell, and the charges that came out stable, except those whose energy is only an estimate. Each functional relaxes from the last one's structure, and stops once it's predicted to gain under 8 meV more (16 in r²SCAN, after its first step), so distances may be a few hundredths of an Å off its own minimum, or still the last one's. One k-point can split bonds that should be equal, by as much as 6% for a soft centre in a narrow gap, and so a splitting of that size doesn't show a real distortion. A guest's move off its site may be false too. Orbitals are Kohn–Sham ones at the supercell's one k-point, which misses the band edges, and count from that functional's own valence-band top with no correction for the cell's charge, so they aren't transition levels. The nearest atoms needn't all be bonded.", "host_band_edges_on_r²SCAN's_structure_with_the_mean_potentials_aligned": {"r²SCAN": {"valence_band_top_eV": 0.0, "conduction_band_bottom_eV": 0.7}, "HSE06": {"valence_band_top_eV": -0.5, "conduction_band_bottom_eV": 1.0}}, "r²SCAN": {"moments_and_shares": "within VASP's atomic spheres", "nearest_atoms_of_the_replaced_atom_Å": {"Nb": [1.93, 2.14, 2.17]}, "by_charge": {"+1": {"is_settled": false, "nearest_atoms_Å": {"Nb": [1.9, 1.95, 2.19]}, "guest_off_its_site_Å": 0.06, "largest_move_of_a_host_atom_Å": 0.44, "the_cell's_moment_μB": 0, "highest_filled_orbital": {"eV": 0.15, "percent_on_the_guest": 0}, "lowest_empty_orbital": {"eV": 0.72, "percent_on_the_guest": 1}}, "0": {"is_settled": false, "nearest_atoms_Å": {"Nb": [1.95, 1.95, 2.05]}, "guest_off_its_site_Å": 0.22, "largest_move_of_a_host_atom_Å": 0.44, "the_cell's_moment_μB": 1, "moment_on_the_guest_μB": 0.0, "highest_filled_orbital": {"eV": 0.1, "percent_on_the_guest": 0}, "lowest_empty_orbital": {"eV": 0.59, "percent_on_the_guest": 1}}, "-1": {"is_settled": false, "nearest_atoms_Å": {"Nb": [1.9, 2.06, 2.08]}, "guest_off_its_site_Å": 0.09, "largest_move_of_a_host_atom_Å": 0.13, "the_cell's_moment_μB": 0, "highest_filled_orbital": {"eV": 0.03, "percent_on_the_guest": 1}, "lowest_empty_orbital": {"percent_on_the_guest": 0}}}}, "HSE06": {"moments_and_shares": "Hirshfeld's and Voronoi's, in our DFT code", "nearest_atoms_of_the_replaced_atom_Å": {"Nb": [1.91, 2.17, 2.18]}, "by_charge": {"+1": {"is_settled": false, "nearest_atoms_Å": {"Nb": [1.86, 1.95, 2.22]}, "guest_off_its_site_Å": 0.03, "largest_move_of_a_host_atom_Å": 0.43, "the_cell's_moment_μB": 0, "highest_filled_orbital": {"eV": 0.21, "percent_on_the_guest": 0}, "lowest_empty_orbital": {"eV": 1.59, "percent_on_the_guest": 2}}, "0": {"is_settled": false, "nearest_atoms_Å": {"Nb": [1.9, 1.9, 2.08]}, "largest_move_of_a_host_atom_Å": 0.31, "the_cell's_moment_μB": 1, "moment_on_the_guest_μB": 0.0, "highest_filled_orbital": {"eV": 0.63, "percent_on_the_guest": 0}, "lowest_empty_orbital": {"eV": 1.55, "percent_on_the_guest": 1}}, "-1": {"is_settled": false, "nearest_atoms_Å": {"Nb": [1.86, 2.09, 2.12]}, "guest_off_its_site_Å": 0.05, "the_cell's_moment_μB": 0, "highest_filled_orbital": {"percent_on_the_guest": 2}, "lowest_empty_orbital": {"eV": 1.6, "percent_on_the_guest": 0}}}}, "DD-RSH-CAM": {"moments_and_shares": "Hirshfeld's and Voronoi's, in our DFT code", "nearest_atoms_of_the_replaced_atom_Å": {"Nb": [1.91, 2.17, 2.18]}, "by_charge": {"+1": {"is_settled": false, "nearest_atoms_Å": {"Nb": [1.85, 1.95, 2.24]}, "guest_off_its_site_Å": 0.04, "largest_move_of_a_host_atom_Å": 0.42, "the_cell's_moment_μB": 0, "highest_filled_orbital": {"percent_on_the_guest": 0}, "lowest_empty_orbital": {"eV": 1.62, "percent_on_the_guest": 2}}, "0": {"is_settled": false, "nearest_atoms_Å": {"Nb": [1.9, 1.91, 2.09]}, "largest_move_of_a_host_atom_Å": 0.31, "the_cell's_moment_μB": 1, "moment_on_the_guest_μB": 0.0, "highest_filled_orbital": {"eV": 0.59, "percent_on_the_guest": 0}, "lowest_empty_orbital": {"eV": 1.58, "percent_on_the_guest": 1}}, "-1": {"is_settled": false, "nearest_atoms_Å": {"Nb": [1.86, 2.09, 2.12]}, "guest_off_its_site_Å": 0.05, "the_cell's_moment_μB": 0, "highest_filled_orbital": {"eV": 0.06, "percent_on_the_guest": 2}, "lowest_empty_orbital": {"eV": 1.62, "percent_on_the_guest": 0}}}}}, "structure": {"host": {"relaxed_in": "r²SCAN", "relaxed_by": "our DFT code", "origin_choice": 2, "cell": {"a": 13.726, "c": 5.99}, "sites": [["Nb", "16f", 0.114, 0.1244, 0.4736], ["Nb", "16f", 0.1251, 0.3845, 0.2206], ["O", "16f", 0.0127, 0.3742, 0.9898], ["O", "16f", 0.0259, 0.3757, 0.5032], ["O", "16f", 0.1251, 0.0129, 0.2573], ["O", "16f", 0.125, 0.0239, 0.7486]], "starting_structure": "a measured one from the Crystallography Open Database"}, "defect_in_r²SCAN": {"supercell_vectors_Å": [[-6.863, -6.863, -2.995], [-6.863, 6.863, -2.995], [0.0, 0.0, -11.981]], "the_16_nearest_atoms_from_the_guest_by_charge_Å": {"+1, not settled": [["Nb", 0.1, 1.24, 1.43], ["Nb", -0.02, -1.94, 0.21], ["Nb", -0.2, 1.39, -1.68], ["O", -0.03, 2.7, 0.04], ["O", 1.84, 1.41, -1.43], ["O", -1.38, -2.05, -1.48], ["O", 1.35, -2.07, -1.48], ["O", -1.92, 1.43, 1.61], ["O", -2.11, 1.4, -1.41], ["O", 2.05, 1.43, 1.62], ["O", -0.07, -0.11, -2.99], ["O", 1.5, -2.05, 1.63], ["O", -1.56, -2.04, 1.63], ["O", -0.03, 0.04, 3.07], ["O", 3.36, -0.49, 0.1], ["O", -3.45, -0.47, -0.02]], "0, not settled": [["Nb", 0.08, 0.99, 1.68], ["Nb", -0.03, -1.91, 0.39], ["Nb", -0.21, 1.37, -1.51], ["O", -0.06, 2.63, 0.22], ["O", 1.86, 1.41, -1.28], ["O", 1.35, -2.08, -1.3], ["O", -1.4, -2.06, -1.29], ["O", -2.12, 1.37, -1.25], ["O", -0.08, -0.07, -2.85], ["O", -1.93, 1.35, 1.74], ["O", 1.99, 1.35, 1.74], ["O", 1.52, -2.15, 1.75], ["O", -1.6, -2.13, 1.77], ["O", -0.05, 0.01, 3.41], ["O", 3.37, -0.52, 0.26], ["O", -3.47, -0.52, 0.18]], "-1, not settled": [["Nb", -0.07, -1.88, 0.27], ["Nb", -0.25, 1.32, -1.56], ["Nb", 0.08, 1.24, 1.67], ["O", -0.05, 2.69, 0.05], ["O", 1.85, 1.4, -1.46], ["O", 1.31, -2.09, -1.45], ["O", -1.97, 1.38, 1.56], ["O", -1.4, -2.08, -1.45], ["O", 2.01, 1.4, 1.59], ["O", -0.08, -0.17, -2.91], ["O", -2.18, 1.37, -1.44], ["O", 1.49, -2.13, 1.63], ["O", -1.63, -2.11, 1.67], ["O", -0.05, -0.21, 3.17], ["O", 3.35, -0.52, 0.12], ["O", -3.48, -0.52, 0.02]]}}}, "notes": {"on all the methods": ["Charges from +1 to −1 were calculated, in a supercell of 96 atoms whose images lie 10.2 Å apart. There, at one mean-value k-point, away from Γ, VASP relaxed 180 defect structures with PBEsol, and then, with r²SCAN, the best at each charge that the defect held. A relaxation stops, often at its first step in the second functional, once it is predicted to gain under 4 meV more in the first or 8 meV in the second (16 after its first step), and that gain is counted. One that runs out of steps may have up to 50 meV left. The size correction (after Kumagai and Oba) uses a static permittivity of 22 to 36 by axis. Each of three sites of O had its own search through the charges. The numbers here are for the site O4, on which the defect costs least in r²SCAN, to within 0.05 eV, at a charge of 0. Of the four sites that O has, only three were calculated.", "No sure result came of the search for a distortion that traps an electron at a charge of +1, so a lower state at a charge of 0 may have been missed.", "The levels on the other sites are only for information, and are from r²SCAN's energies, counted from HSE06's valence-band top. On O1 it costs 0.22 eV less in mid-gap, and has (+7/+3) unsettled at 0.80 eV; (+3/0) unsettled at 0.80 eV; (0/−1) at 0.81 eV. On O3 it costs 0.14 eV less in mid-gap, and has (+7/+5) unsettled at 0.57 eV; (+5/−1) unsettled at 0.82 eV, though that isn't settled. On O3 the levels aren't settled, since the perfect crystal itself gains by the distortion that the defect sets off. So a lower state on another site may have been missed.", "Only the nearest neighbours are listed, so longer bonds may be left out.", "An element's sites are numbered in the order in which the structure lists them.", "Every value leaves out spin–orbit coupling, which in r²SCAN hardly changes the host's gap.", "The host was relaxed with its symmetry kept. On a coarser k-mesh that both codes took, VASP's gap with the supercell's PAW files differs from our DFT code's in HSE06 by −0.031 eV (−2.1%).", "DD-RSH-CAM's share of exact exchange comes from the electronic permittivity in r²SCAN, and wasn't made self-consistent. Fitted to the screening in the random-phase approximation on r²SCAN's bands, its inverse range is 1.37 Å⁻¹.", "The search can miss a lower structure. In the quickest 59 settled defects of a random sample, twelve further random starting structures at each charge that they held lowered the least energy at some Fermi level by over 0.1 eV in 8, in r²SCAN's first supercell, and by up to 1.3 eV (26% of that gap). This record's search had no such random structures.", "These energies are the first supercell's alone, at one k-point. ", "To scale any error here, 0.1 eV is 6.7% of this crystal's gap in HSE06. The tests and other runs of ours that the methods' notes cite mostly used earlier builds of the programs."], "on r²SCAN": ["The band edges are HSE06's, by our DFT code, 1.5 eV apart, with the top placed by VASP. Aligned by the mean electrostatic potential, HSE06's valence-band top lies 0.50 eV below r²SCAN's, and its conduction-band bottom 0.31 eV above r²SCAN's, whose gap is 0.70 eV with the supercell's settings. Unless it is said below, a deep level stays put while those edges move, so its depth changes by that edge's shift.", "The defect's levels aren't settled, since the perfect crystal itself gains by the distortion that the defect sets off.", "What follows is what came out all the same, and none of it is settled. Started from the distortion around one of the defect's states, the perfect supercell falls by 0.13 eV in PBEsol, and each state's energy may hold a gain of that kind.", "At a charge of −1, it has 3 Nb at 1.90 to 2.08 Å, where O had 3 Nb at 1.92 to 2.18 Å. At a charge of 0, with one unpaired electron and 75% of the atoms' spin on three Nb, it has 3 Nb at 1.95 to 2.05 Å, where O had 3 Nb at 1.92 to 2.18 Å. At a charge of +1, it has 3 Nb at 1.90 to 2.19 Å, where O had 3 Nb at 1.92 to 2.18 Å.", "Formation energy, not settled: 0.83 eV with the Fermi level in mid-gap (0.08 eV at the valence-band top and 0.62 eV at the conduction-band bottom), under the conditions of growth that favour the defect most, with chemical potentials, counted from the elements at 0 K, of −1.32 eV for N and −3.52 eV for O, in equilibrium with solid NbN from the Materials Project and solid Nb₁₂O₂₉ from the Materials Project.", "Its luminescence isn't settled, since its levels aren't, so these numbers are only for information. The atoms then move, by 10.9 amu^½ Å in mass-weighted distance, and give 0.83 eV to phonons, so the emission peaks at 0.45 eV. Of that relaxation, 0.09 eV is the correction for the cell's size, mostly for the ions' polarisation beyond it. The motion and its forces are only those within the cell. By the forces that set off that motion, the phonons' mean energy is 23 meV, and so the Huang–Rhys factor is 36. That makes the band 0.33 eV wide at half its height in the cold, and 0.50 eV at 300 K. The two states' parabolas cross 0.06 eV up, which is the classical barrier to capture without light. Any error in HSE06's gap passes into these energies.", "The chemical potentials rest on energies at 0 K in r²SCAN, by our DFT code, of the elements, the host and any competing phases, each relaxed within its symmetry and searched for lower magnetic states in small cells. Those phases were picked from lists of known and predicted crystals by earlier calculations and learned potentials' estimates, so one may have been missed. Unmeasured cells that seem to be only the host with a little of the guest weren't counted.", "By these energies, which may misrank them, this crystal lies at least 3 meV per atom above another form of its formula. Competing phases that are at least four fifths that formula were raised by as much for that part of their atoms, or that difference would count many times over."], "on HSE06": ["The defect's levels aren't settled, since the perfect crystal itself gains by the distortion that the defect sets off. What follows is what came out all the same, and none of it is settled. Started from the distortion around one of the defect's states, the perfect supercell falls by 0.13 eV in PBEsol, and each state's energy may hold a gain of that kind.", "Our DFT code then relaxed the perfect cell and four of the defect's structures in HSE06, on the same lattice. The perfect cell's atoms moved by up to 0.03 Å, which gained 0.30 eV, and the defect's structures were given the same moves beforehand. The valence-band top and the gap of 1.50 eV are HSE06's by our DFT code for the crystal's own cell, whose atoms were relaxed likewise, but on a k-mesh and with its symmetry kept. That hardly changed the gap.", "At each structure's end our DFT code searched for a lower electronic state, with the net spin free. The atoms were held in that search, so it can miss a state that is lower only once they have moved. For the states that count it found none more than 0.03 eV lower.", "As the Fermi level rises through the gap, the defect's charge goes from +1 to 0, then −1. (+1/0) lies 0.88 eV above the valence-band top and 0.62 eV below the conduction-band bottom. (0/−1) lies 0.92 eV above the valence-band top and 0.58 eV below the conduction-band bottom.", "At a charge of −1, it has 3 Nb at 1.86 to 2.12 Å, where O had 3 Nb at 1.90 to 2.19 Å. At a charge of 0, with one unpaired electron and 59% of the atoms' spin on two Nb, it has 3 Nb at 1.90 to 2.08 Å, where O had 3 Nb at 1.90 to 2.19 Å. At a charge of +1, it has 3 Nb at 1.86 to 2.22 Å, where O had 3 Nb at 1.90 to 2.19 Å.", "The defect's own relaxation in HSE06 gained 0.44 eV at +1, 0.27 eV at 0 and 0.07 eV at −1.", "At a charge of −1 the defect can capture a hole from the valence-band top, which frees 0.92 eV. Its luminescence isn't settled, since its levels aren't, so these numbers are only for information. The atoms then move, by 5.2 amu^½ Å in mass-weighted distance, and give 0.73 eV to phonons, so the emission peaks at 0.19 eV. Of that relaxation, 0.11 eV is the correction for the cell's size, mostly for the ions' polarisation beyond it. The motion and its forces are only those within the cell. By the forces that set off that motion, the phonons' mean energy is 58 meV, and so the Huang–Rhys factor is 13. That makes the band 0.48 eV wide at half its height in the cold, and 0.54 eV at 300 K. The two states' parabolas cross 0.01 eV up, which is the classical barrier to capture without light. Any error in HSE06's gap passes into these energies."], "on DD-RSH-CAM": ["The defect's levels aren't settled, since the perfect crystal itself gains by the distortion that the defect sets off. What follows is what came out all the same, and none of it is settled. Started from the distortion around one of the defect's states, the perfect supercell falls by 0.13 eV in PBEsol, and each state's energy may hold a gain of that kind.", "Our DFT code then relaxed the perfect cell and four of the defect's structures in DD-RSH-CAM, on the same lattice. The perfect cell's atoms moved by up to 0.04 Å, which gained 0.40 eV, and the defect's structures were given the same moves beforehand. The valence-band top and the gap of 1.53 eV are DD-RSH-CAM's by our DFT code for the crystal's own cell, whose atoms were relaxed likewise, but on a k-mesh and with its symmetry kept. That narrowed the gap by 0.02 eV. DD-RSH-CAM's share of exact exchange falls from 100% at short range to 10% at long range, which is the inverse of the crystal's electronic permittivity, and is half way between at 0.3 Å. Where a band edge is made of d levels whose shell isn't full, DD-RSH-CAM's gap can be far too wide: by 1 to 3 eV in the monoxides from MnO to NiO (Liu et al., 2020, J. Phys.: Condens. Matter 32, 015502). In our tests it is 0.7 eV too wide in TiO₂, whose shell is empty, and in LiCoO₂, whose cobalt has no moment, it is 6.5 eV where HSE06 gives 4.2.", "At each structure's end our DFT code searched for a lower electronic state, with the net spin free. The atoms were held in that search, so it can miss a state that is lower only once they have moved. For the states that count it found none more than 0.03 eV lower.", "That puts (+1/0) 0.74 eV and (0/−1) 0.22 eV below HSE06's conduction-band bottom.", "At a charge of −1, it has 3 Nb at 1.86 to 2.12 Å, where O had 3 Nb at 1.90 to 2.19 Å. At a charge of 0, with one unpaired electron and 58% of the atoms' spin on two Nb, it has 3 Nb at 1.90 to 2.09 Å, where O had 3 Nb at 1.90 to 2.19 Å. At a charge of +1, it has 3 Nb at 1.85 to 2.24 Å, where O had 3 Nb at 1.90 to 2.19 Å.", "The defect's own relaxation in DD-RSH-CAM gained 0.52 eV at +1, 0.32 eV at 0 and 0.08 eV at −1.", "Its luminescence isn't settled, since its levels aren't, so these numbers are only for information. The atoms then move, by 5.0 amu^½ Å in mass-weighted distance, and give 0.83 eV to phonons, so the emission peaks at 0.20 eV. Of that relaxation, 0.11 eV is the correction for the cell's size, mostly for the ions' polarisation beyond it. The motion and its forces are only those within the cell. By the forces that set off that motion, the phonons' mean energy is 47 meV, and so the Huang–Rhys factor is 18. That makes the band 0.46 eV wide at half its height in the cold, and 0.55 eV at 300 K. The two states' parabolas cross 0.01 eV up, which is the classical barrier to capture without light. Any error in DD-RSH-CAM's gap passes into these energies."]}, "run_times": ["HSE06 single point, with a search for lower states, in our DFT code, 2 runs (96 atoms): 1,229 to 1,871 s each on 8 vCPUs (AMD EPYC).", "HSE06 relaxation, with a search for lower states, in our DFT code, 5 runs (96 atoms): 731 to 10,574 s each on 8 vCPUs (AMD EPYC, Intel Xeon).", "HSE06 band edges of the host in our DFT code (48 atoms): 78 s on 16 vCPUs (AMD EPYC).", "HSE06 relaxation of the host's own cell in our DFT code (48 atoms): 531 s on 8 vCPUs (AMD EPYC).", "HSE06 band edges of the host in our DFT code (48 atoms): 174 s on 8 vCPUs (AMD EPYC).", "DD-RSH-CAM single point, with a search for lower states, in our DFT code, 2 runs (96 atoms): 3,382 to 5,447 s each on 8 vCPUs (Intel Xeon).", "DD-RSH-CAM relaxation, with a search for lower states, in our DFT code, 5 runs (96 atoms): 1,861 to 9,509 s each on 8 vCPUs (AMD EPYC, Intel Xeon).", "DD-RSH-CAM band edges of the host in our DFT code (48 atoms): 197 s on 16 vCPUs (AMD EPYC).", "DD-RSH-CAM relaxation of the host's own cell in our DFT code (48 atoms): 778 s on 8 vCPUs (AMD EPYC).", "DD-RSH-CAM band edges of the host in our DFT code (48 atoms): 281 s on 8 vCPUs (AMD EPYC)."]}